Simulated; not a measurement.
{"material": "amorphous Sb₄₂Te₅₈", "nominal_atomic_percent": {"Sb": 42.0, "Te": 58.0}, "how_its_cells_were_made": "A learned potential (a NEP) cooled 6 melts of about 100 atoms (starting temperature 1200 K) at 0.7 to 6.3 K/ps, under 0.3 GPa, and another, PET-MAD, annealed them. VASP, in r²SCAN+rVV10 without spin, then relaxed each glass's atoms and volume at 0 K. The melts were cooled under a load, which was chosen to bring six trial glasses near their measured densities. So fast a quench leaves more disorder than a real glass has, and the composition may really crystallise or unmix.", "cells": 6, "density": {"method": "The volume that VASP's r²SCAN+rVV10 gave after the learned potential's quench.", "known_error": "It was about 4% under the measured density in 32 chalcogenide glasses and films.", "g_per_cm3": 5.85}, "thermal_conductivity": {"method": "Calculated by the harmonic theory of Allen and Feldman, in r²SCAN+rVV10 without spin, by our plane-wave PAW DFT code. That relaxed each cell's atoms again at its volume, to 0.003 eV/Å, and found its force constants by perturbation theory, at 300 eV and Γ. They were interpolated to 4×4×4 wavevectors, with the long-ranged forces of the Born charges. Those forces are left out in cell 1, where the filled and empty levels at that k-point, which may be a defect's, lie within 0.5 eV, and the levels there are smeared by 0.05 eV. A mode's diffusivity sums its couplings to the others by the heat flux, and we gave that sum's delta function a Gaussian's standard deviation of 0.25 to 0.27 meV, which is four spacings of the lower half of the modes. The modes have Bose–Einstein statistics, and the structure is frozen at every temperature. Anharmonicity, the long free paths of sound waves, any electrons' heat and a film's interfaces are left out.", "known_error": "It usually reads low, and it failed its check on changes. For about 35 chalcogenide glasses and films at room temperature, it gave a median of about 0.75 of the measured value, and 0.6 to 1.15 for eight in ten. Most bulk selenides read about 0.7, as did Ge₂Sb₂Te₅, the best-measured film, while one laboratory's films and two Te-rich glasses mostly read high. It followed the changes among bulk Ge–Ga–Se glasses, but among like tellurides it did worse than assuming none. Other temperatures are unchecked, and many such glasses soften or crystallise below 600 K.", "numerical_tests": "In tests on about ten chalcogenide cells, another k-point moved the value at 300 K by up to 4%, and the recommended 500 eV by about 1% at most. Leaving out the Born charges' forces lowered it by 2 to 6%. VASP's force constants, with our own sum, gave 7% more in one cell. Twice the atoms moved GeSe₂'s by −1 ± 3%.", "cautions": ["Some of these results are doubtful; see the notes after them."], "at_300_k_w_per_m_k": 0.164, "its_standard_error_over_the_cells": 0.006, "by_cell_at_300_k_w_per_m_k": {"1": 0.15, "2": 0.186, "3": 0.154, "4": 0.153, "5": 0.173, "6": 0.169}, "thermal_diffusivity_at_300_k_mm2_per_s": 0.144, "by_temperature_w_per_m_k": {"100 K": 0.153, "150 K": 0.16, "200 K": 0.162, "250 K": 0.163, "300 K": 0.164, "400 K": 0.165, "500 K": 0.165, "600 K": 0.165}, "notes_on_the_results": {"cautions": ["In cells 2, 3 and 6, some interpolated modes away from Γ are imaginary, and are left out.", "In cell 6, halving or doubling the Gaussian changes the value at 100 K by 10%."]}}, "minimum_thermal_conductivity": {"method": "Cahill and Pohl's formula, for comparison, with the speeds of sound from Voigt's averages of VASP's r²SCAN+rVV10 elastic constants. For those a learned potential proposed how the ions follow a strain.", "known_error": "It reads high. For about 35 chalcogenides, the value at 300 K was a median 1.3 times the measured one, and 1.1 to 2.1 for eight in ten. Such cells' Young's moduli average about 14% under the measured ones, so the speeds are probably a little low.", "longitudinal_and_transverse_speeds_km_per_s": [2.17, 1.15], "at_300_k_w_per_m_k": 0.23, "at_high_temperature_w_per_m_k": 0.23}, "thermodynamics": {"method": "Our harmonic sums over the same r²SCAN+rVV10 modes of our DFT code, at constant volume.", "known_error": "They weren't checked against measurements. They leave out anharmonicity, expansion, the glass transition and the configurational entropy.", "heat_capacity_j_per_g_k": {"100 K": 0.169, "150 K": 0.184, "200 K": 0.191, "250 K": 0.194, "300 K": 0.195, "400 K": 0.197, "500 K": 0.198, "600 K": 0.198}, "vibrational_entropy_at_300_k_j_per_k_and_mole_of_atoms": 50.7, "zero_point_energy_mev_per_atom": 16.7}, "vibrations": {"method": "Our sums over the same harmonic r²SCAN+rVV10 modes and Allen–Feldman diffusivities of our DFT code, with the cells pooled. A participation ratio is 1 where all atoms share a mode's energy equally.", "known_error": "They weren't checked against measurements. In four cells of various glasses, VASP's wavenumbers agreed within about 5 cm⁻¹ (root mean square). So small a cell describes the lowest band poorly, and overstates a localised mode's participation ratio.", "columns": ["per cent of the modes", "their mean diffusivity in mm²/s", "per cent of the conductivity at 300 K", "their mean participation ratio at Γ", "per cent of the infrared intensity at Γ, by the Born charges of cells 2, 3, 4, 5 and 6"], "by_wavenumber_per_cm": {"0 to 20": [3.8, 0.52, 14.1, 0.47, 1.9], "20 to 40": [13.6, 0.269, 25.9, 0.52, 6.1], "40 to 60": [17.2, 0.186, 22.7, 0.51, 10.5], "60 to 80": [15.7, 0.138, 15.2, 0.45, 13.0], "80 to 100": [9.9, 0.086, 6.0, 0.29, 14.3], "100 to 120": [6.5, 0.075, 3.4, 0.19, 19.1], "120 to 140": [9.5, 0.079, 5.2, 0.27, 18.8], "140 to 160": [13.9, 0.057, 5.4, 0.3, 11.5], "160 to 180": [9.6, 0.032, 2.1, 0.2, 4.7], "180 to 200": [0.3, 0.003, 0.0, 0.05, 0.1]}}, "dielectric_response": {"method": "Perturbation theory in r²SCAN+rVV10 by our DFT code, on one shifted k-point, with the ions' part from the harmonic modes at Γ. One soft mode can dominate that part in a cell, so these are medians over cells 2, 3, 4, 5 and 6.", "known_error": "These weren't checked against measurements, and defect levels in a quenched cell's gap can inflate them. In 99 chalcogenide cells the electronic constant was a median 6% above that of a method in VASP, and the static one 9%. In cells 2, 3, 4, 5 and 6, the program warned that the k-points may be too few for this response.", "electronic_dielectric_constant": 20.3, "static_dielectric_constant": 60.4, "mean_born_charges_e": {"Sb": 3.18, "Te": -2.3}}, "notes_on_the_results": {"remarks": ["5 of the 6 melts showed Bragg peaks at first, and ended amorphous only when cooled again, faster."]}, "run_times": ["r²SCAN+rVV10 relaxation, perturbation theory and Allen–Feldman sums in our DFT code (100 atoms): 3,741 s on 16 vCPUs (AMD EPYC).", "r²SCAN+rVV10 relaxation, perturbation theory with a field and Allen–Feldman sums in our DFT code, 5 runs (100 atoms): 3,032 to 3,276 s each on 16 vCPUs (AMD EPYC)."]}